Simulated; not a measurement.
{"formula": "ScPaTi2O8", "space_group": "I-4", "property": "Bader charges", "method": {"name": "r²SCAN, with Bader's analysis of the density", "program": "our DFT code", "known_error": "In our tests on over 100 crystals, our DFT code's and VASP's mean charges of an element differed by 0.01 e in the median, and by about 0.3 e at most, in perchlorates, where our DFT code's match a calculation with all the electrons."}, "notes": ["A Bader charge is not an oxidation state: in a salt it's usually smaller, and in an alloy it also counts how the atoms share the space.", "Our own script averages the atoms' charges, and gives any maximum of the density on a bond between two like atoms of a non-metal or metalloid to those atoms.", "The values leave out spin–orbit coupling.", "The remaining notes are on the crystal's structure and ground state.", "Few compounds of Pa have been made, so a missing competing phase is likelier than usual.", "Where empty 5f levels set the gap, that in r²SCAN can be far narrower than a hybrid functional's, and we haven't tested it against measurement.", "With spin–orbit coupling a gap in r²SCAN is usually too narrow, so it needn't be nearer the real one than the gap without."], "structure": {"cell": {"a": 5.044, "c": 10.629}, "sites": [["Sc", "2a", 0, 0, 0], ["Pa", "2c", 0, 0.5, 0.25], ["Ti", "2b", 0, 0, 0.5], ["Ti", "2d", 0, 0.5, 0.75], ["O", "8g", 0.1775, 0.2396, 0.8388], ["O", "8g", 0.1859, 0.7424, 0.413]], "relaxed_in": "r²SCAN", "starting_structure": "a calculated one from the Alexandria database"}, "values": {"mean_charges_e": {"Sc": 2.17, "Pa": 3.06, "Ti": 2.3, "O": -1.23}, "mean_basin_volumes_Å3": {"Sc": 8.4, "Pa": 14.3, "Ti": 7.4, "O": 12.2}}, "ground_state": {"method": "r²SCAN", "program": "our DFT code", "energy_above_hull_meV_per_atom": 39, "magnetic_order": "none"}, "run_times": {"this_property": ["Our DFT code, r²SCAN single point with Bader charges (12 atoms, 288 k-points): 31 s on 4 vCPUs (Intel Xeon)."]}}